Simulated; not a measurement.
{"formula": "La2IrZnC", "space_group": "P4/mmm", "property": "plasma frequency and Fermi velocity", "method": {"name": "r²SCAN", "program": "The DFT code and BoltzTraP2 26.3.1", "known_error": "In our tests on 28 metals, its plasma frequencies missed the measured ones by 13% in the median and were mostly too high, most of all in the magnets Fe and FeSn, at 1.7 and 2.6 times the measured."}, "notes": ["BoltzTraP2 interpolated the bands from 441 irreducible k-points. The sums over the Fermi surface are at 300 K, without spin–orbit coupling. The plasma frequency is Drude's, unscreened. All electrons are taken to have one mean free path λ, which isn't calculated. Correlations that make electrons heavier are left out."], "structure": {"cell": {"a": 5.379, "c": 3.858}, "sites": [["La", "2e", 0, 0.5, 0.5], ["Ir", "1a", 0, 0, 0], ["Zn", "1c", 0.5, 0.5, 0], ["C", "1b", 0, 0, 0.5]], "relaxed_in": "r²SCAN", "starting_structure": "a calculated one from the Alexandria database"}, "values": {"plasma_frequency_eV": 4.21, "rms_fermi_velocity_1e5_m_per_s": 5.12, "resistivity_times_mean_free_path_1e-16_ohm_m2": 15.6, "lowest_plasma_frequency_eV": 4.08, "highest_plasma_frequency_eV": 4.46, "resistivity_times_mean_free_path_along_best_axis_1e-16_ohm_m2": 13.8, "resistivity_times_mean_free_path_along_worst_axis_1e-16_ohm_m2": 16.7}, "ground_state": {"method": "r²SCAN", "program": "dft", "energy_above_hull_meV_per_atom": 55, "magnetic_order": "none"}, "notes_on_the_results": {"notes": ["The plasma frequency is 4.08 eV in the ab plane and 4.46 along c, with a root mean square of 4.21. On their own k-mesh, these sums have 0.58 states per eV and atom at the Fermi level.", "The resistivity times λ is 16.7 × 10⁻¹⁶ Ω m² in the ab plane and 13.8 along c, with a harmonic mean of 15.6."]}, "run_times": {"this_property": ["r²SCAN single point with band energies, 4 runs (5 atoms, 350 k-points): from 7 s (bands at 180 k-points) to 17 s (bands at 320 k-points) on 4 vCPUs (AMD EPYC), summing to 50 s.", "r²SCAN single point with band energies (5 atoms, 350 k-points, bands at 441 k-points): 5 s on 16 vCPUs (Intel Xeon).", "BoltzTraP2, band interpolation and Boltzmann transport, 3 runs (5 atoms, 5 bands): from 7 s (80 irreducible k-points) to 10 s (441 irreducible k-points) on 4 vCPUs, summing to 25 s.", "Together these used 6.3 vCPU-minutes."]}}